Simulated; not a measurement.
{"series": "Responses to fields and strains: Hf0.25Zr0.75O2 with 1 X on cation sites, in a cell of 32 formula units, stress-free", "what_changes": "the element X", "about": "These values are gathered from the members' own records, and the series may have further members that aren't given here. A pair of members is compared in the methods that have both. The methods disagree on it if two put it in opposite orders, each by more than any stated margin, and it's otherwise too close to tell if one is within that margin. Signs are counted likewise. A percentage is null where the mean size is within the margin. Agreement between methods doesn't show that they're right.", "quantities": [{"quantity": "the polar phase's mean static permittivity", "methods_and_checks": ["DFT, for one domain at 0 K, from structures that the learned potential PET-MAD proposed. Each functional has its own relaxations. Against measurements, the static permittivity of stress-free cells in r²SCAN+rVV10 had errors of −31 to +145% (8 values) in HfO2 and its alloys and −11 to +27% (6 values) in ZrO2 and its alloys."], "members": [{"member": "Si", "r²SCAN+rVV10": 25.8, "r²SCAN": 25.8, "PBEsol": 26.6, "LDA": 24.6, "HSE06": 24.8}, {"member": "Ge", "r²SCAN+rVV10": 24.4, "r²SCAN": 25.3, "PBEsol": 25.7, "LDA": 24.0, "HSE06": 24.4}, {"member": "Ce", "r²SCAN+rVV10": 24.7, "r²SCAN": 25.5, "PBEsol": 26.1, "LDA": 24.4, "HSE06": 24.4}, {"member": "Ti", "r²SCAN+rVV10": 25.3, "r²SCAN": 26.2, "PBEsol": 26.6, "LDA": 24.7, "HSE06": 25.0}], "agreement": {"margin": 0.2, "all methods": {"on_each_member's_sign": {"agree": 4, "disagree": 0}, "on_each_pair's_order": {"agree": 3, "disagree": 1, "too_close_to_tell": 2}}, "r²SCAN against r²SCAN+rVV10": {"on_each_member's_sign": {"agree": 4, "disagree": 0}, "on_each_pair's_order": {"agree": 4, "disagree": 1, "too_close_to_tell": 1}, "mean_difference": 0.65, "mean_absolute_difference_as_percent_of_the_mean_size": 2.6, "mean_absolute_difference_in_changes_between_members_as_percent_of_their_mean_size": 58.3}, "PBEsol against r²SCAN+rVV10": {"on_each_member's_sign": {"agree": 4, "disagree": 0}, "on_each_pair's_order": {"agree": 5, "disagree": 0, "too_close_to_tell": 1}, "mean_difference": 1.2, "mean_absolute_difference_as_percent_of_the_mean_size": 4.8, "mean_absolute_difference_in_changes_between_members_as_percent_of_their_mean_size": 37.5}, "LDA against r²SCAN+rVV10": {"on_each_member's_sign": {"agree": 4, "disagree": 0}, "on_each_pair's_order": {"agree": 4, "disagree": 0, "too_close_to_tell": 2}, "mean_difference": -0.625, "mean_absolute_difference_as_percent_of_the_mean_size": 2.5, "mean_absolute_difference_in_changes_between_members_as_percent_of_their_mean_size": 60.4}, "HSE06 against r²SCAN+rVV10": {"on_each_member's_sign": {"agree": 4, "disagree": 0}, "on_each_pair's_order": {"agree": 4, "disagree": 0, "too_close_to_tell": 2}, "mean_difference": -0.4, "mean_absolute_difference_as_percent_of_the_mean_size": 1.6, "mean_absolute_difference_in_changes_between_members_as_percent_of_their_mean_size": 62.5}}}, {"quantity": "the polar phase's e33, in C/m²", "methods_and_checks": ["DFT, for one domain at 0 K, from structures that the learned potential PET-MAD proposed. Each functional has its own relaxations. Signs are for an axis along the polarisation, as counted from the fluorite structure. This quantity wasn't checked against measurements in HfO2 or ZrO2."], "members": [{"member": "Si", "r²SCAN+rVV10": -1.72, "r²SCAN": -1.64, "PBEsol": -1.61, "LDA": -1.79, "HSE06": -1.6}, {"member": "Ge", "r²SCAN+rVV10": -1.68, "r²SCAN": -1.54, "PBEsol": -1.58, "LDA": -1.76, "HSE06": -1.5}, {"member": "Ce", "r²SCAN+rVV10": -1.68, "r²SCAN": -1.5, "PBEsol": -1.57, "LDA": -1.79, "HSE06": -1.43}, {"member": "Ti", "r²SCAN+rVV10": -1.76, "r²SCAN": -1.69, "PBEsol": -1.64, "LDA": -1.75, "HSE06": -1.59}], "agreement": {"margin": 0.015, "all methods": {"on_each_member's_sign": {"agree": 4, "disagree": 0}, "on_each_pair's_order": {"agree": 1, "disagree": 3, "too_close_to_tell": 2}}, "r²SCAN against r²SCAN+rVV10": {"on_each_member's_sign": {"agree": 4, "disagree": 0}, "on_each_pair's_order": {"agree": 5, "disagree": 0, "too_close_to_tell": 1}, "mean_difference": 0.117, "mean_absolute_difference_as_percent_of_the_mean_size": 6.9, "mean_absolute_difference_in_changes_between_members_as_percent_of_their_mean_size": 139.3}, "PBEsol against r²SCAN+rVV10": {"on_each_member's_sign": {"agree": 4, "disagree": 0}, "on_each_pair's_order": {"agree": 5, "disagree": 0, "too_close_to_tell": 1}, "mean_difference": 0.11, "mean_absolute_difference_as_percent_of_the_mean_size": 6.4, "mean_absolute_difference_in_changes_between_members_as_percent_of_their_mean_size": 21.4}, "LDA against r²SCAN+rVV10": {"on_each_member's_sign": {"agree": 4, "disagree": 0}, "on_each_pair's_order": {"agree": 1, "disagree": 2, "too_close_to_tell": 3}, "mean_difference": -0.0625, "mean_absolute_difference_as_percent_of_the_mean_size": 3.9, "mean_absolute_difference_in_changes_between_members_as_percent_of_their_mean_size": 132.1}, "HSE06 against r²SCAN+rVV10": {"on_each_member's_sign": {"agree": 4, "disagree": 0}, "on_each_pair's_order": {"agree": 4, "disagree": 0, "too_close_to_tell": 2}, "mean_difference": 0.18, "mean_absolute_difference_as_percent_of_the_mean_size": 10.5, "mean_absolute_difference_in_changes_between_members_as_percent_of_their_mean_size": 142.9}}}, {"quantity": "the polar phase's d33 with its plane clamped, in pm/V", "methods_and_checks": ["DFT, for one domain at 0 K, from structures that the learned potential PET-MAD proposed. Each functional has its own relaxations. Signs are for an axis along the polarisation, as counted from the fluorite structure. This quantity wasn't checked against measurements in HfO2 or ZrO2."], "members": [{"member": "Si", "r²SCAN+rVV10": -4.62, "r²SCAN": -4.36, "PBEsol": -4.37, "LDA": -4.67, "HSE06": -4.13}, {"member": "Ge", "r²SCAN+rVV10": -4.37, "r²SCAN": -3.99, "PBEsol": -4.27, "LDA": -4.6, "HSE06": -3.78}, {"member": "Ce", "r²SCAN+rVV10": -4.48, "r²SCAN": -3.95, "PBEsol": -4.33, "LDA": -4.8, "HSE06": -3.61}, {"member": "Ti", "r²SCAN+rVV10": -4.7, "r²SCAN": -4.52, "PBEsol": -4.51, "LDA": -4.65, "HSE06": -4.11}], "agreement": {"margin": 0.05, "all methods": {"on_each_member's_sign": {"agree": 4, "disagree": 0}, "on_each_pair's_order": {"agree": 1, "disagree": 3, "too_close_to_tell": 2}}, "r²SCAN against r²SCAN+rVV10": {"on_each_member's_sign": {"agree": 4, "disagree": 0}, "on_each_pair's_order": {"agree": 5, "disagree": 0, "too_close_to_tell": 1}, "mean_difference": 0.338, "mean_absolute_difference_as_percent_of_the_mean_size": 7.4, "mean_absolute_difference_in_changes_between_members_as_percent_of_their_mean_size": 103.5}, "PBEsol against r²SCAN+rVV10": {"on_each_member's_sign": {"agree": 4, "disagree": 0}, "on_each_pair's_order": {"agree": 5, "disagree": 0, "too_close_to_tell": 1}, "mean_difference": 0.173, "mean_absolute_difference_as_percent_of_the_mean_size": 3.8, "mean_absolute_difference_in_changes_between_members_as_percent_of_their_mean_size": 43.4}, "LDA against r²SCAN+rVV10": {"on_each_member's_sign": {"agree": 4, "disagree": 0}, "on_each_pair's_order": {"agree": 2, "disagree": 2, "too_close_to_tell": 2}, "mean_difference": -0.137, "mean_absolute_difference_as_percent_of_the_mean_size": 3.6, "mean_absolute_difference_in_changes_between_members_as_percent_of_their_mean_size": 114.2}, "HSE06 against r²SCAN+rVV10": {"on_each_member's_sign": {"agree": 4, "disagree": 0}, "on_each_pair's_order": {"agree": 4, "disagree": 1, "too_close_to_tell": 1}, "mean_difference": 0.635, "mean_absolute_difference_as_percent_of_the_mean_size": 14.0, "mean_absolute_difference_in_changes_between_members_as_percent_of_their_mean_size": 100.9}}}, {"quantity": "the tetragonal phase's mean static permittivity", "methods_and_checks": ["DFT, for one domain at 0 K, from structures that the learned potential PET-MAD proposed. Each functional has its own relaxations. Against measurements, the static permittivity of stress-free cells in r²SCAN+rVV10 had errors of −31 to +145% (8 values) in HfO2 and its alloys and −11 to +27% (6 values) in ZrO2 and its alloys."], "members": [{"member": "Si", "note": "In r²SCAN the tetragonal cell has distorted with the cell's own period, and only 71% of the Hf and Zr that could have eight bonds keep them. That can halve its permittivity. The other methods are in a less distorted form.", "r²SCAN+rVV10": 46.6, "r²SCAN": 43.6, "PBEsol": 47.9, "LDA": 35.9, "HSE06": 51.2}, {"member": "Ge", "r²SCAN+rVV10": 46.0, "r²SCAN": 55.7, "PBEsol": 47.6, "LDA": 36.5, "HSE06": 49.3}, {"member": "Ce", "r²SCAN+rVV10": 52.9, "r²SCAN": 65.0, "PBEsol": 55.5, "LDA": 42.0, "HSE06": 56.9}, {"member": "Ti", "r²SCAN+rVV10": 52.3, "r²SCAN": 62.5, "PBEsol": 55.2, "LDA": 42.6, "HSE06": 55.1}], "agreement": {"margin": 0.4, "all methods": {"on_each_member's_sign": {"agree": 4, "disagree": 0}, "on_each_pair's_order": {"agree": 4, "disagree": 2}}, "r²SCAN against r²SCAN+rVV10": {"on_each_member's_sign": {"agree": 4, "disagree": 0}, "on_each_pair's_order": {"agree": 5, "disagree": 1}, "mean_difference": 7.25, "mean_absolute_difference_as_percent_of_the_mean_size": 17.7, "mean_absolute_difference_in_changes_between_members_as_percent_of_their_mean_size": 173.5}, "PBEsol against r²SCAN+rVV10": {"on_each_member's_sign": {"agree": 4, "disagree": 0}, "on_each_pair's_order": {"agree": 4, "disagree": 0, "too_close_to_tell": 2}, "mean_difference": 2.1, "mean_absolute_difference_as_percent_of_the_mean_size": 4.2, "mean_absolute_difference_in_changes_between_members_as_percent_of_their_mean_size": 22.0}, "LDA against r²SCAN+rVV10": {"on_each_member's_sign": {"agree": 4, "disagree": 0}, "on_each_pair's_order": {"agree": 4, "disagree": 2}, "mean_difference": -10.2, "mean_absolute_difference_as_percent_of_the_mean_size": 20.6, "mean_absolute_difference_in_changes_between_members_as_percent_of_their_mean_size": 19.7}, "HSE06 against r²SCAN+rVV10": {"on_each_member's_sign": {"agree": 4, "disagree": 0}, "on_each_pair's_order": {"agree": 6, "disagree": 0}, "mean_difference": 3.68, "mean_absolute_difference_as_percent_of_the_mean_size": 7.4, "mean_absolute_difference_in_changes_between_members_as_percent_of_their_mean_size": 23.1}}}, {"quantity": "the monoclinic phase's mean static permittivity", "methods_and_checks": ["DFT, for one domain at 0 K, from structures that the learned potential PET-MAD proposed. Each functional has its own relaxations. Against measurements, the static permittivity of stress-free cells in r²SCAN+rVV10 had errors of −31 to +145% (8 values) in HfO2 and its alloys and −11 to +27% (6 values) in ZrO2 and its alloys."], "members": [{"member": "Si", "r²SCAN+rVV10": 18.6, "r²SCAN": 19.0, "PBEsol": 19.5, "LDA": 18.6, "HSE06": 18.4}, {"member": "Ge", "r²SCAN+rVV10": 19.2, "r²SCAN": 19.6, "PBEsol": 20.0, "LDA": 19.0, "HSE06": 18.9}, {"member": "Ce", "r²SCAN+rVV10": 19.7, "r²SCAN": 20.0, "PBEsol": 20.5, "LDA": 19.4, "HSE06": 19.1}, {"member": "Ti", "r²SCAN+rVV10": 19.9, "r²SCAN": 20.2, "PBEsol": 20.7, "LDA": 19.6, "HSE06": 19.5}], "agreement": {"margin": 0.2, "all methods": {"on_each_member's_sign": {"agree": 4, "disagree": 0}, "on_each_pair's_order": {"agree": 4, "disagree": 0, "too_close_to_tell": 2}}, "r²SCAN against r²SCAN+rVV10": {"on_each_member's_sign": {"agree": 4, "disagree": 0}, "on_each_pair's_order": {"agree": 5, "disagree": 0, "too_close_to_tell": 1}, "mean_difference": 0.35, "mean_absolute_difference_as_percent_of_the_mean_size": 1.8, "mean_absolute_difference_in_changes_between_members_as_percent_of_their_mean_size": 9.1}, "PBEsol against r²SCAN+rVV10": {"on_each_member's_sign": {"agree": 4, "disagree": 0}, "on_each_pair's_order": {"agree": 5, "disagree": 0, "too_close_to_tell": 1}, "mean_difference": 0.825, "mean_absolute_difference_as_percent_of_the_mean_size": 4.3, "mean_absolute_difference_in_changes_between_members_as_percent_of_their_mean_size": 6.8}, "LDA against r²SCAN+rVV10": {"on_each_member's_sign": {"agree": 4, "disagree": 0}, "on_each_pair's_order": {"agree": 5, "disagree": 0, "too_close_to_tell": 1}, "mean_difference": -0.2, "mean_absolute_difference_as_percent_of_the_mean_size": 1.0, "mean_absolute_difference_in_changes_between_members_as_percent_of_their_mean_size": 22.7}, "HSE06 against r²SCAN+rVV10": {"on_each_member's_sign": {"agree": 4, "disagree": 0}, "on_each_pair's_order": {"agree": 4, "disagree": 0, "too_close_to_tell": 2}, "mean_difference": -0.375, "mean_absolute_difference_as_percent_of_the_mean_size": 1.9, "mean_absolute_difference_in_changes_between_members_as_percent_of_their_mean_size": 29.5}}}]}